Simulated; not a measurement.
{"formula": "MgSeO3", "space_group": "Pnma", "property": "Bader charges", "method": {"name": "r²SCAN, with Bader's analysis of the density", "program": "our DFT code", "known_error": "In our tests on over 100 crystals, our DFT code's and VASP's mean charges of an element differed by 0.01 e in the median, and by about 0.3 e at most, in perchlorates, where our DFT code's match a calculation with all the electrons."}, "notes": ["A Bader charge is not an oxidation state: in a salt it's usually smaller, and in an alloy it also counts how the atoms share the space.", "Our own script averages the atoms' charges, and gives any maximum of the density on a bond between two like atoms of a non-metal or metalloid to those atoms.", "The remaining notes are on the crystal's structure and ground state.", "A crystal with this formula and space group has been made, but this one began from another, predicted structure, and needn't have the same arrangement of atoms.", "The gap in r²SCAN is typically 20 to 30% too narrow, by our tests."], "caution": "The crystal's structure or ground state is in some doubt; see the notes after the results.", "values": {"mean_charges_e": {"Mg": 1.78, "Se": 2.12, "O": -1.3}, "mean_basin_volumes_Å3": {"Mg": 4.8, "Se": 14.6, "O": 16.1}}, "structure": {"cell": {"a": 5.584, "b": 5.393, "c": 9.163}, "sites": [["Mg", "4c", 0.0022, 0.25, 0.226], ["Se", "4c", 0.3921, 0.25, 0.9086], ["O", "4c", 0.2719, 0.25, 0.0786], ["O", "8d", 0.2411, 0.5021, 0.3277]], "relaxed_in": "r²SCAN", "starting_structure": "a calculated one from the Open Quantum Materials Database"}, "ground_state": {"method": "r²SCAN", "program": "our DFT code", "energy_above_hull_meV_per_atom": 45, "magnetic_order": "none"}, "notes_on_the_results": {"notes": ["The remaining notes are on the crystal's structure and ground state.", "The crystal lies 45 meV per atom above another structure of this formula, one built by analogy with a form of NiSeO₃, in space group C2/c."]}, "run_times": {"this_property": ["Our DFT code, r²SCAN single point with Bader charges (20 atoms, 150 k-points): 29 s on 4 vCPUs (AMD EPYC)."]}}